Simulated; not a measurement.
{"formula": "NiZr2S4", "space_group": "C2/m", "property": "band gap", "method": {"name": "HSE06, without phonons or spin–orbit coupling", "program": "dft", "known_error": "In our tests HSE06 left no gap in two magnets that are measured to have one of about 1 eV or more."}, "notes": ["The calculation keeps the crystal's symmetry, so it could miss a gap that needs orbitals or charges to order, or atoms to pair.", "The remaining notes are on the crystal's structure and ground state.", "Without a U, r²SCAN can turn an insulating sulfide or selenide with moments into a metal, as r²SCAN did GaV₄S₈ in our tests, though most such metals had no gap in HSE06 either.", "r²SCAN can give a metal moments that are too large, or that the real one lacks, and can choose the wrong order."], "values": {"band_gap_eV": 0.0, "sizes_of_the_largest_moments_within_atomic_spheres_μB": {"Ni": 0.99}}, "structure": {"cell": {"a": 13.118, "b": 3.578, "c": 6.212, "beta": 117.67}, "sites": [["Ni", "2a", 0, 0, 0], ["Zr", "4i", 0.2595, 0, 0.2569], ["S", "4i", 0.1158, 0, 0.7978], ["S", "4i", 0.3809, 0, 0.721]], "relaxed_in": "r²SCAN", "starting_structure": "a calculated one from the Alexandria database"}, "ground_state": {"method": "r²SCAN", "program": "dft", "energy_above_hull_meV_per_atom": 86, "band_gap_eV": 0.0, "magnetic_order": "antiferromagnetic"}, "notes_on_the_results": {"notes": ["The remaining notes are on the crystal's structure and ground state.", "The crystal lies 86 meV per atom above another structure of this formula, one from the Materials Project in space group Cm."]}, "run_times": {"this_property": ["HSE06 single point with band energies (14 atoms, 80 k-points, bands at 7 k-points, spin-polarised): 2.7 min on 16 vCPUs (Intel Xeon).", "HSE06 single point with band energies (14 atoms, 80 k-points, bands at 7 k-points, spin-polarised): 59 s on 32 vCPUs (Intel Xeon).", "PBEsol+U single point, 2 runs (14 atoms, 15 k-points, spin-polarised): 10 s each on 4 vCPUs (Intel Xeon).", "PBEsol+U search for the lowest filling of the orbitals (14 atoms, 15 k-points, spin-polarised, light settings): 3.4 min on 4 vCPUs (Intel Xeon).", "Together these used 90 vCPU-minutes."]}}